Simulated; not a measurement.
{"material": "amorphous Si₀.₇Ga₀.₃O₁.₁₃N₀.₄₈ on GaN", "family": "amorphous insulators on GaN and silicon carbide", "design": {"channel": "GaN", "host": "Si", "guest": "Ga", "share": 0.3, "nitrogen": 0.3}, "what": "band alignment of amorphous Si₀.₇Ga₀.₃O₁.₁₃N₀.₄₈ on GaN(0001)", "method": "The line-up is the mean of 10 stacks in r²SCAN, and the insulator's edges are the median of 6 vibrating cells in dielectric-dependent PBE0. All were quenched with the learned potential PET-MAD. The channel's edges are HSE06's, with spin–orbit coupling. The code is our DFT code, but for the channel's lattice and spin–orbit shift and the permittivity, which are VASP's. The interfaces are abrupt, with no interlayer. A stack has a gap if r²SCAN gives it over 0.3 eV at its one k-point. The others are averaged in, and the barriers are unsound if they are the majority. The optical permittivity is from r²SCAN in VASP.", "check_against_measurements": {"summary": "Barriers for holes were compared with 18 photoemission values from three groups, mostly of simple oxides on GaN. A change of insulator within one group's values was 0.63 eV off, against 1.03 eV for predicting no change, but among the metal oxides alone it was hardly better than predicting no change. Barriers for electrons failed the same check (1.6 eV off, no better than no change), and oxynitrides, the interface's own dipole and the other properties are unchecked.", "properties": {"barrier for holes": {"bar": "missed, with an error in a change of 0.63 eV, where 0.5 was allowed and predicting no change gives 1.03", "least_change_taken_as_resolved": "0.65 eV"}}, "failed": {"barrier for electrons": "an error in a change of 1.63 eV, against a bar of 0.50 and 1.60 for predicting no change"}}, "known_limit": "Against 12 measured cases on GaN and SiC, ten of this method's conduction edges were within about 0.8 eV, as often high as low. MgO's was about 3 eV too low, and that of an oxide of Al and Ti 1.5 eV too high. So a change in the barrier for electrons between insulators was no better than predicting none.", "caveats": ["By our own rule, a cell is partly crystallised if its cations' strongest Bragg peak is over half a perfect crystal's. Glassy ones have 0.15 to 0.4 of it, and some lie between.", "The hybrid's gaps of these glasses can miss those of real films by about 2 eV either way. Silica's is 9.9 eV against a measured 8.9 (Afanas'ev and Stesmans, 2000), and MgO's barriers on GaN are 2.3 eV for holes and 0.1 for electrons, against a measured 1.2 and 2.8 (Supardan and colleagues, 2019)."], "against_photoemission": "This very pair wasn't compared. In the check's SiO₂ on GaN, the barrier for holes is within 0.1 eV of the median of 2 series of measurements (whose values span 1.2 eV). Nitrogen moves the valence edge, and this design may miss by another amount.", "percent_of_stacks_with_a_gap": 80.0, "channel_gap_ev": 3.154, "values": {"electron_barrier_ev": 2.335, "hole_barrier_ev": 0.501, "insulator_gap_ev": 5.991, "density_g_cm3": 2.935, "optical_permittivity": 2.753}, "standard_errors_of_sampling": {"electron_barrier_ev": 0.152, "hole_barrier_ev": 0.112, "insulator_gap_ev": 0.127, "density_g_cm3": 0.034, "optical_permittivity": 0.031}, "partly_crystallised_but_counted_with_the_rest": {"stacks": "0 of 10", "cells_of_the_glass": "0 of 6"}, "definitions": "The barrier for holes is the channel's valence edge less the insulator's, and that for electrons is the insulator's conduction edge less the channel's. By our own rule, the glass's valence edge passes over one filled level for every 20 anions, which in oxides usually puts it 0.2 to 0.7 eV under the highest, and with nitrogen can put it further. Its conduction edge passes over up to as many empty levels that are spread over fewer than ten atoms.", "run_times": ["r²SCAN and HSE06 on the channel's crystal in our DFT code (4 atoms): 11 s on 16 vCPUs (Intel Xeon).", "melt, quench and vibrations of the glass with PET-MAD, 6 runs (123 atoms): 2,145 to 3,449 s each on 4 vCPUs (AMD EPYC).", "r²SCAN relaxation of the glass in our DFT code, 6 runs (123 atoms): 153 to 529 s each on 16 vCPUs (AMD EPYC, Intel Xeon).", "levels of the glass in our DFT code, once with HSE06 and twice with dielectric-dependent PBE0, 6 runs (123 atoms): 252 to 461 s each on 16 vCPUs (AMD EPYC, Intel Xeon).", "melt and quench of the insulator on the channel with PET-MAD, 10 runs (306 atoms): 658 to 2,105 s each on 16 vCPUs (AMD EPYC, Intel Xeon).", "r²SCAN relaxation of the stack in our DFT code, 10 runs (396 atoms): 363 to 963 s each on 16 vCPUs (AMD EPYC, Intel Xeon)."]}